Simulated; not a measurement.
{"property": "capture of carriers at a defect's level", "host": "4H-SiC", "formula": "SiC", "space_group": "P6_3mc", "defect": "Ge on a site of Si next to an interstitial N", "symbol": "Ge_Si–N_i", "level": "(+2/+1)", "lies_on": "the quasi-cubic site of Si", "method": "Every value is calculated by DFT, and not measured, in our plane-wave PAW DFT code. Each is under its method's name: the screened hybrid HSE06; DD-r²SCAN, which is r²SCAN with a share of 1/ε∞ = 0.151 of unscreened exact exchange; the middle-range hybrid HISS; or plain r²SCAN, whose gap is too narrow. The cell has 160 sites, on r²SCAN's lattice, with a shifted 2×2×2 k-mesh and smooth cutoffs centred on 480 eV (HSE06 and HISS) and 510 eV (DD-r²SCAN and r²SCAN). Each charge's start came from a search of many sites, shapes and spins in r²SCAN and HSE06, on an earlier build. HSE06 relaxed those starts. To find two states that a downhill path joins, one charge's structure is then given the other charge and relaxed. Each method relaxed both states at those spins, and followed each along the line through the minima, with closed shells kept unpolarised. Lower electronic states were searched for at both minima's structures, and not at the other points. The points take a looser SCF tolerance than the default, which moved a test's energy by under 0.2 meV. Where the carrier leaves its orbital on the defect, the difference of the two curves is extended as a straight line. Levels have Kumagai and Oba's correction (Phys. Rev. B 89, 195205), and count from that method's own band edges. The ions beyond the cell are added, as a second vibration that a point charge displaces, to the relaxation energies, Huang–Rhys factors, light, barriers and cross-sections. Cross-sections follow Alkauskas, Yan and Van de Walle (Phys. Rev. B 90, 075202), on each method's anharmonic curves. All take HSE06's electron–phonon coupling with the bands within 26 meV of the edge, uncorrected for the cell's charge, and a point charge's Sommerfeld factor at HSE06's harmonic mean mass. That analysis is by our own code. There is no spin–orbit coupling, dispersion term, vibrational entropy or narrowing of the gap by vibrations.", "lab_check": {"result": "This kind missed most of the marks that were set before it was compared with measurements. Only its levels passed. The figures are HSE06's, mostly for Si, Ge and GaN, and no gate oxide or silicon nitride was checked.", "levels": "Passed in HSE06 and DD-r²SCAN, and missed in the other two. 55 of 57 were found, and missed by 0.13 eV on average (10% of the gap), and by up to 0.67. DD-r²SCAN's missed by 0.13, HISS's by 0.18 and r²SCAN's by 0.28. Differences within a host missed by 0.14 eV, which is 90% of their mean size, though those over 0.2 eV had the right sign in 93% of pairs. The only three in oxides (Ga₂O₃ and ZnO) were all about 0.4 eV too shallow (34 to 71% of their depth). HSE06's gaps of GaN and AlN are 8% too narrow, and the other hybrids' 5 to 16% too wide. Oxides' gaps may be further off.", "relaxation_energies": "Missed. 20 were too large by 0.17 eV on average (53% of the measured mean), as an offset and not a factor, and the other hybrids' were larger still. In GaN about 0.07 eV of that comes from how the measured ones are defined. Changes within a host were good to 28%, and those over 0.1 eV had the right sign in 96% of pairs. Ten phonon energies were 37% too low, largely as they leave out the ions beyond the cell.", "light": "Missed. All 16 energies were too low, by 0.45 eV on average (17%; DD-r²SCAN's missed by 12% and HISS's by 11%) and by up to 1.3 in ZnO, though changes over 0.2 eV within a host all had the right sign. Ten widths in GaN were within 11% on average, but their order was unreliable.", "cross_sections": "Missed badly. 30 of 44 got a value. The 16 that release under three times their relaxation energy were off by a median factor of 10, and by up to 10⁵. The other 14 were off by a median factor of about 6,000, and by up to 10¹⁰ or more, nearly all too low, as were all 7 at attractive centres.", "barriers": "Missed. The cross-sections' own had a value for only 11, which missed by 0.02 eV on average, or as much as their size. Of the 16 classical barriers on the curves, 8 were under 0.1 eV, and the rest were 0.12 to 2.3 eV. So a high barrier or a small cross-section here doesn't show that the real capture is slow."}, "known_error": "A random sample, of 69 levels of 25 defects, was repeated in HSE06 in a cell about twice as large, at one k-point. In gaps over 2 eV the levels moved by 0.3% of the gap on average, the relaxation energies by 1.5% of their mean and the barriers by 5% of theirs. In narrower gaps those were 1.3%, 7% and 27%, the last mostly in a few cases. Cross-sections typically moved under twofold, but at worst by over 10⁵ (in Ge). By the later, fuller set of those repeats, about one in nine distances between the minima, and one in seven Huang–Rhys factors, moved by 10% or more. Searching 26 crossings in all coordinates changed their barriers by about 20% of their mean, and lowered 5 by over 0.1 eV. In a small cell, VASP's HSE06 repeated 172 sums of the two relaxation energies to 0.3% of their mean in the wider gaps, and to 0.5% in the narrower. In one more it ended in another electronic state, and was 55% higher. A barrier that rests on an extended curve is rough. Searching 61 defects again, with three times the random moves, found a lower state at 7 of their 183 stable charges (4%).", "definitions": "Q is the mass-weighted distance along the straight line from the higher charge's minimum (x = 0) to the lower's (x = 1). A charge's relaxation energy is its energy at the other's structure above its own minimum. Its phonon energy is from the cell's curvature along Q about that minimum, and its Huang–Rhys factor counts the phonons in its relaxation. A barrier on the curves is the least classical energy at which the two states meet, with the carrier at its band's edge. Tunnelling or a crossing off the line can make a real activation energy far lower, and a repulsive centre's field adds to it. Marcus's is (released − λ)²/4λ, for the mean relaxation energy λ, where the two are within twofold. A capture is inverted if it releases more than the final charge's relaxation energy. Light's energies are vertical ones, between the level and that band's edge. They're given where they lie in the gap and both charges keep the carrier on the defect, and don't show that it glows. A width is at half height, for a Gaussian. It takes one vibration along the line for all those in the cell, and so is narrower than they would give wherever soft and stiff ones both take part. A cross-section is for direct capture by many phonons alone, into one final structure, and is the coefficient over √(3kT/m), with the density-of-states mass. It leaves out capture through excited or hydrogen-like states, other vibrations, Auger capture and light, so a real one can be far larger. The carrier is taken to be in its band, though many oxides trap holes by themselves. A host's atom between the sites, with an empty site beside it, has sometimes just swung aside by about 1 Å, with its bonds whole. A small v is a vacancy.", "notes_with_values_in_HSE06_unless_they_name_another_method": ["Some of these results are doubtful; see the notes after them."], "band_gap_eV": {"HSE06": 3.14, "DD-r²SCAN": 3.5, "HISS": 3.68, "r²SCAN": 2.61}, "level_above_valence_band_eV": {"HSE06": 0.15, "DD-r²SCAN": 0.28, "HISS": 0.29, "r²SCAN": -0.13}, "distance_between_the_minima_u½Å": {"HSE06": 0.97, "DD-r²SCAN": 0.92, "HISS": 0.98, "r²SCAN": 0.87}, "longest_move_of_an_atom_Å": {"HSE06": 0.08, "DD-r²SCAN": 0.08, "HISS": 0.09, "r²SCAN": 0.07}, "part_of_each_relaxation_energy_from_ions_beyond_the_cell_eV": 0.09, "states": [{"charge": 2, "net_spin_μB": 1, "structure_in_HSE06": "One N lies 0.66 Å from a 4-fold site of C, with 1 C at 1.25 Å and 2 Si at 1.83 to 1.86 Å. One Ge lies 0.32 Å from a 4-fold site of Si, with 4 C at 1.91 to 1.97 Å. Those two atoms are 2.66 Å apart. Of the host's other atoms, these have drawn apart: Si–C from 1.90 to 2.60 Å and C–Si from 1.88 to 2.55 Å.", "relaxation_energy_eV": {"HSE06": 0.47, "DD-r²SCAN": 0.47, "HISS": 0.55, "r²SCAN": 0.36}, "phonon_energy_meV": {"HSE06": 58, "DD-r²SCAN": 61, "HISS": 63, "r²SCAN": 57}, "Huang_Rhys_factor": {"HSE06": 7.2, "DD-r²SCAN": 6.9, "HISS": 8.0, "r²SCAN": 5.5}}, {"charge": 1, "net_spin_μB": 0, "structure_in_HSE06": "One N lies 0.72 Å from a 4-fold site of C, with 1 C at 1.30 Å and 2 Si at 1.74 to 1.78 Å. One Ge lies on a 4-fold site of Si, with 4 C at 1.90 to 1.93 Å. Those two atoms are 2.66 Å apart. Of the host's other atoms, these have drawn apart: Si–C from 1.90 to 2.55 Å and C–Si from 1.88 to 2.50 Å.", "relaxation_energy_eV": {"HSE06": 0.52, "DD-r²SCAN": 0.53, "HISS": 0.61, "r²SCAN": 0.44}, "phonon_energy_meV": {"HSE06": 64, "DD-r²SCAN": 67, "HISS": 69, "r²SCAN": 64}, "Huang_Rhys_factor": {"HSE06": 7.6, "DD-r²SCAN": 7.3, "HISS": 8.3, "r²SCAN": 6.2}}], "electron_capture": {"reaction": "Ge_Si–N_i(+2) + e⁻ → Ge_Si–N_i(+1)", "centre": "attractive", "energy_released_eV": {"HSE06": 2.99, "DD-r²SCAN": 3.22, "HISS": 3.39, "r²SCAN": 2.73}, "barrier_rests_on_an_extended_curve_in": "r²SCAN", "barrier_on_the_curves_eV": {"HSE06": "over 2.5", "DD-r²SCAN": "over 2.5", "HISS": "over 2.5", "r²SCAN": "over 2.5"}, "Marcus's_barrier_eV": {"HSE06": "over 2.5", "DD-r²SCAN": "over 2.5", "HISS": "over 2.5", "r²SCAN": "over 2.5"}, "emitted_light_eV": {"HSE06": 2.47, "DD-r²SCAN": 2.69, "HISS": 2.78, "r²SCAN": 2.3}, "its_width_at_0_K_eV": {"HSE06": 0.46, "DD-r²SCAN": 0.47, "HISS": 0.51, "r²SCAN": 0.43}, "doubts_on_the_cross_section": "In HSE06 the capture releases over three times its relaxation energy, where one vibration gives far too little, and other routes usually take over. An attractive centre often captures much faster through its hydrogen-like states.", "direct_multiphonon_cross_section_at_300_K_cm²": {"HSE06": "under 1e-24", "DD-r²SCAN": "under 1e-24", "HISS": "under 1e-24", "r²SCAN": "under 1e-24"}, "in_HSE06": {"coupling_eV_per_u½Å": 0.025, "coupling_taken_at": "Ge_Si–N_i(+1)", "Sommerfeld_factor_at_300_K": 19.0}}, "hole_capture": {"reaction": "Ge_Si–N_i(+1) + h⁺ → Ge_Si–N_i(+2)", "centre": "repulsive", "energy_released_eV": {"HSE06": 0.15, "DD-r²SCAN": 0.28, "HISS": 0.29, "r²SCAN": -0.13}, "barrier_on_the_curves_eV": {"HSE06": 0.06, "DD-r²SCAN": 0.02, "HISS": 0.03}, "Marcus's_barrier_eV": {"HSE06": 0.06, "DD-r²SCAN": 0.02, "HISS": 0.04, "r²SCAN": 0.17}, "absorbed_light_that_frees_the_carrier_eV": {"HSE06": 0.67, "DD-r²SCAN": 0.81, "HISS": 0.9, "r²SCAN": 0.31}, "direct_multiphonon_cross_section_at_300_K_cm²": {"HSE06": 2.6e-18, "DD-r²SCAN": 1.1e-17, "HISS": 7e-18, "r²SCAN": 8.8e-21}, "its_range_among_the_hybrids_in_decades": 0.6, "in_HSE06": {"coupling_eV_per_u½Å": 0.05, "coupling_taken_at": "Ge_Si–N_i(+2)", "Sommerfeld_factor_at_300_K": 0.0028, "coefficient_at_300_K_cm³_per_s": 2.4e-11, "cross_section_cm²": {"150 K": 4e-19, "450 K": 6.8e-18}, "its_activation_energy_near_300_K_eV": 0.06}}, "agreement_between_methods": {"the_level_lies": {"in the gap's lower half": "HSE06, DD-r²SCAN and HISS", "outside the gap": "r²SCAN"}, "the_lower_barrier_on_the_curves_is": {"the hole's": "HSE06, DD-r²SCAN, HISS and r²SCAN"}, "the_electron's_capture_is": {"inverted": "HSE06, DD-r²SCAN, HISS and r²SCAN"}, "the_hole's_capture_is": {"not inverted": "HSE06, DD-r²SCAN, HISS and r²SCAN"}, "range_of_λ_among_the_hybrids_as_percent_of_its_mean": 16}, "atoms_in_HSE06": {"orbital_that_takes_the_carrier": "By Löwdin's projections at x = 0.5 and one k-point, which can make like atoms differ, it has 41% on N1 (mostly p), 15% on C1 (mostly p) and 6% on Ge1 (mostly p), and 5% on the half of the atoms that is furthest from the defect.", "bonds_and_near_distances_that_change_most_Å_from_+2_to_+1": ["Si1–N1 1.833 → 1.736", "Si2–N1 1.860 → 1.779", "C1–Ge1 1.967 → 1.901", "C1–N1 1.249 → 1.304", "C1–Si3 1.863 → 1.823", "C5–Si2 1.862 → 1.894"], "columns": "atom | place at x = 0, in Å from the defect's middle | move to x = 1, in Å | moments at x = 0 and 1, in μB | Bader charges likewise", "nearest_atoms": ["N1 | 0.88 0.80 -0.59 | 0.01 0.04 -0.04 | 0.37 0.00 | -1.77 -1.98", "Ge1 | -0.88 -0.80 0.59 | 0.05 -0.01 -0.03 | 0.07 0.00 | 1.60 1.60", "C1 | 0.94 -0.19 0.17 | -0.01 0.00 0.00 | 0.16 0.00 | -0.01 -0.32", "Si1 | 0.87 0.37 -2.37 | -0.01 0.03 0.06 | 0.02 0.00 | 2.91 2.94", "Si2 | 0.88 2.34 0.46 | 0.02 -0.04 -0.06 | 0.02 0.00 | 2.91 2.93", "C2 | -0.68 -2.52 -0.21 | -0.02 -0.04 0.00 | 0.03 0.00 | -2.47 -2.52", "C3 | -0.68 -0.64 2.48 | -0.01 -0.01 0.00 | 0.03 0.00 | -2.49 -2.53", "C4 | -2.24 0.30 -0.19 | 0.01 -0.01 0.00 | 0.00 0.00 | -2.49 -2.51", "Si3 | 2.65 -0.80 0.60 | -0.05 0.03 0.01 | 0.06 0.00 | 2.87 2.88", "C5 | 0.88 2.03 2.29 | 0.00 -0.01 -0.02 | 0.00 0.00 | -2.83 -2.82"]}, "curves_in_HSE06": {"columns": "x | Q in u½Å | the cell's energy in eV above its own minimum, of Ge_Si–N_i(+2) | of Ge_Si–N_i(+1). Brackets mark a point that the curve leaves out, as one charge's electrons are changing their state there or before it, and a dash one that wasn't obtained.", "points": ["-2.59 | -2.51 | 2.599 | 4.931", "-1.90 | -1.84 | 1.401 | 3.354", "-1.25 | -1.21 | 0.601 | 2.079", "-0.60 | -0.59 | 0.141 | 1.091", "0.00 | 0.00 | 0.000 | 0.436", "0.25 | 0.24 | 0.024 | 0.248", "0.50 | 0.48 | 0.096 | 0.112", "0.75 | 0.73 | 0.215 | 0.028", "1.00 | 0.97 | 0.381 | 0.000", "1.56 | 1.51 | (0.877) | 0.147", "2.12 | 2.05 | – | 0.612", "2.68 | 2.59 | – | 1.414", "3.25 | 3.14 | – | 2.618"]}, "host_crystal": {"primitive_cell_Å": ["3.0779 0.0000 0.0000", "-1.5390 2.6655 0.0000", "0.0000 0.0000 10.0772"], "supercell_matrix": [[0, 4, 0], [2, -1, -1], [-5, -2, 0]], "nearest_image_Å": 12.3, "means_over_directions_in_r²SCAN": {"optical_permittivity": 6.64, "static_permittivity": 10.0, "mean_longitudinal_optical_phonon_meV": 121}, "masses_of_one_band_and_valley_in_HSE06": {"electron": {"density_of_states": 0.35, "harmonic_mean": 0.34}, "hole": {"density_of_states": 1.6, "harmonic_mean": 0.68}}}, "notes_on_the_results": {"notes_with_values_in_HSE06_unless_they_name_another_method": ["This Ge_Si–N_i(+2) lies 0.08 eV above the lowest that was found at that charge, which lies on the hexagonal site of Si. The level between the two charges' lowest states, which needs a change of site, is at 0.22 eV from the valence band's edge.", "The search for starts, in HSE06 or r²SCAN, met a state a little under its own lowest Ge_Si–N_i(+2), at this charge or another, in which the host had rearranged further or another defect had formed. That state wasn't taken as a start.", "In the search for starts this pair at +2 and +1 lay above its separated parts at every Fermi level, so there it isn't bound, and would last only while they can't move.", "In r²SCAN the level lies outside the gap, so one of the two charges would give up its carrier to a band."]}, "run_times": ["HSE06 relaxation and search for lower electronic states in our DFT code, 4 runs (161 atoms): 33 to 46 s each on one H100.", "HSE06 in our DFT code: both charges' relaxations, the points of both curves, and the searches for lower electronic states (161 atoms): 257 s on one H100.", "HSE06 relaxation of the perfect supercell, and band edges in the primitive cell, in our DFT code (160 atoms): 14 s on one H200.", "HSE06 electron–phonon couplings with the band edges in our DFT code (161 atoms): 153 s on one H100.", "DD-r²SCAN in our DFT code: both charges' relaxations, the points of both curves, and the searches for lower electronic states (161 atoms): 387 s on one H100.", "DD-r²SCAN relaxation of the perfect supercell, and band edges in the primitive cell, in our DFT code (160 atoms): 15 s on one H200.", "HISS in our DFT code: both charges' relaxations, the points of both curves, and the searches for lower electronic states (161 atoms): 437 s on one H100.", "HISS relaxation of the perfect supercell, and band edges in the primitive cell, in our DFT code (160 atoms): 38 s on one H200.", "r²SCAN in our DFT code: both charges' relaxations, the points of both curves, and the searches for lower electronic states (161 atoms): 1,689 s on 32 vCPUs (AMD EPYC 9755).", "r²SCAN relaxation of the perfect supercell, and band edges in the primitive cell, in our DFT code (160 atoms): 17 s on 32 vCPUs (AMD EPYC)."]}